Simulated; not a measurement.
{"formula": "AgSbSe", "space_group": "Pnma", "property": "refractive index and optical absorption", "method": {"name": "r²SCAN+rVV10 by independent particles, moved to HSE06's gap, without excitons, local fields, phonons or spin–orbit coupling", "program": "dft", "known_error": "In our tests on 54 crystals with direct gaps over 1.2 eV, it missed the refractive index measured below the gap by 3% on average, while Abbe numbers were about a quarter too high, and absorption near the edge was often only half the measured."}, "notes": ["The onsets share the error of HSE06's gap. In our tests on 80 compounds of Cu or Ag, HSE06 missed the measured gap by 0.35 eV on average, and was usually too narrow.", "The remaining notes are on the crystal's structure and ground state.", "The ground state's two gaps alone don't show whether spin–orbit coupling has inverted the bands.", "r²SCAN+rVV10 puts Cu's and Ag's filled d levels too high, so such a compound's gap is typically 0.6 to 1.1 eV too narrow, and can close."], "caution": "Some of these results are doubtful; see the notes after them.", "values": {"refractive_index_at_long_wavelengths": 3.48, "electronic_permittivity": 12.1, "refractive_index_at_589_nm": 3.42, "refractive_index_at_589_nm_by_polarisation": {"along a": 3.5, "along b": 3.28, "along c": 3.47}, "birefringence_at_long_wavelengths": 0.305, "birefringence_at_589_nm": 0.222, "abbe_number": null, "onset_of_direct_absorption_at_1_per_μm_eV": 0.77, "onset_above_band_gap_eV": 0.16, "onset_of_direct_absorption_at_10_per_μm_eV": 1.19, "direct_absorption_at_589_nm_per_μm": 21, "efficiency_of_an_ideal_solar_cell_0.5_μm_thick_by_direct_absorption_percent": 17.8}, "structure": {"cell": {"a": 12.704, "b": 4.295, "c": 6.351}, "sites": [["Ag", "4c", 0.1727, 0.25, 0.0499], ["Sb", "4c", 0.0175, 0.25, 0.3522], ["Se", "4c", 0.3332, 0.25, 0.3134]], "relaxed_in": "r²SCAN+rVV10", "starting_structure": "a calculated one from the Alexandria database"}, "ground_state": {"method": "r²SCAN+rVV10", "program": "dft", "energy_above_hull_meV_per_atom": 70, "magnetic_order": "none"}, "notes_on_the_results": {"notes": ["Every transition is moved up by 0.47 eV, which makes the least direct gap 0.63 eV, as in HSE06. That is also its band gap, to within 0.02 eV.", "The transition across r²SCAN+rVV10's least direct gap, at Γ, is allowed: its Kane energy 2|p|²/m is 1.16 eV, as a mean over polarisations (0.00 along a, 3.5 along b and 0.00 along c). Another strong transition lies only 0.13 eV higher, and isn't counted.", "Some polarisation reaches 1 per μm at 0.65 eV, and at 0.91 eV all of them do, a spread of 0.26 eV. By axis, it is first reached at 0.76 eV along a, 0.65 eV along b and 0.91 eV along c.", "Up to 8 eV, the mean ε₂, smoothed by 0.1 eV, has peaks of 12 at 4.0 eV and 7.0 at 6.8 eV.", "Light of 589 nm lies above the direct gap, so the index there is the real part of a complex one, which we haven't tested and which can change fast with the wavelength. The mean index rises by 0.0164 from 656 to 486 nm, for an Abbe number of 147.3, which doesn't count, since the crystal absorbs at or near those wavelengths.", "Sunlight (AM1.5G) offers 61.9 mA/cm² above the band gap of 0.61 eV, of which a film 500 nm thick on a mirror, with no reflection at its front, absorbs 57.4. With only the radiative loss of a perfect absorber with that gap, a film's efficiency would be 17.8%. That is as uncertain as the absorption near the edge.", "The shift exceeds the gap that it corrects, so the strength of the absorption near the edge is uncertain. If p, d or f levels of Sb form a band edge, spin–orbit coupling mixes them, which can shrink the spread between polarisations.", "Spin–orbit coupling, which is left out, narrows the least direct gap by 0.15 eV, and may move the onsets by as much."]}, "run_times": {"this_property": ["HSE06 single point with band energies, 2 runs (12 atoms, 64 k-points): 33 s (bands at 2 k-points) and 42 s (bands at 4 k-points) on 32 vCPUs (AMD EPYC).", "HSE06 single point (12 atoms, 64 k-points): 70 s on 32 vCPUs (AMD EPYC).", "r²SCAN+rVV10 single point with independent-particle optics (12 atoms, 96 k-points, 162 bands, k·p interpolation between the k-points): 70 s on 4 vCPUs (AMD EPYC).", "r²SCAN+rVV10 single point with independent-particle optics (12 atoms, 96 k-points, 1 k-point for the optics, 16 empty bands): 32 s on 4 vCPUs (AMD EPYC).", "Together these used 84 vCPU-minutes."]}}